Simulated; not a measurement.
{"formula": "Na2Cu3Ge4O12", "space_group": "P-1", "property": "electronic permittivity and Born charges", "method": {"name": "HSE06 perturbation theory, with the ions held, on the structure from r²SCAN, in its magnetic order", "program": "dft", "known_error": "In our tests of HSE06 on 15 magnetic insulators, beside four in which it gave no value or didn't finish, the electronic permittivity was typically 6% from the measured one, and no crystal's mean error was much over 10%, except in two compounds of Eu, whose values were 20 and 51% too high."}, "notes": ["The indices and the reflectance, at normal incidence, hold well below the gap and above the vibrations, and the polarisability is by Clausius and Mossotti's relation. A single permittivity is a mean over directions, and the single index and the reflectance follow from the mean electronic permittivity. The principal indices are listed lowest first, and the birefringence is their spread.", "Tensors have x along a and y in the plane of a and b, and a Born tensor is that of the atom at its site's listed position, with a row for each direction of the field. An element's sites are numbered in the structure's order.", "The structure's stability wasn't tested in HSE06.", "The remaining notes are on the crystal's structure and ground state.", "r²SCAN can choose the wrong magnetic order, or give one to a crystal that really has none."], "caution": "The crystal's structure or ground state is in some doubt; see the notes after the results.", "values": {"electronic_permittivity": 3.24, "refractive_index": 1.8, "principal_refractive_indices": [1.711, 1.835, 1.854], "birefringence": 0.143, "reflectance_below_the_gap": 0.082, "electronic_polarisability_Å3_per_formula_unit": 26.3, "electronic_permittivity_tensor": [[3.24, 0.22, -0.11], [0.22, 3.18, 0.1], [-0.11, 0.1, 3.32]], "born_charges_e": [{"site": "Na", "mean": 1.1, "tensor": [[1.12, -0.06, -0.06], [-0.09, 1.08, 0.06], [-0.01, 0, 1.11]]}, {"site": "Cu1", "mean": 2.03, "tensor": [[2.4, 0.32, -0.31], [0.36, 1.69, 0.24], [-0.25, 0.09, 2.0]]}, {"site": "Cu2", "mean": 1.94, "tensor": [[1.81, 0.44, -0.13], [0.67, 1.74, 0.3], [-0.34, 0.23, 2.28]]}, {"site": "Ge1", "mean": 3.4, "tensor": [[3.5, 0.33, -0.09], [0.19, 3.5, -0.33], [-0.19, 0.42, 3.19]]}, {"site": "Ge2", "mean": 3.43, "tensor": [[3.5, 0.3, -0.17], [0.02, 3.18, 0.23], [0.21, -0.27, 3.62]]}, {"site": "O1", "mean": -1.94, "tensor": [[-2.62, -0.61, 0.76], [-0.5, -1.58, 0.14], [0.65, 0.12, -1.64]]}, {"site": "O2", "mean": -1.76, "tensor": [[-1.59, -0.24, 0.2], [-0.26, -1.7, -0.53], [0.22, -0.48, -2.0]]}, {"site": "O3", "mean": -1.8, "tensor": [[-1.62, -0.32, 0.05], [-0.3, -1.93, -0.37], [0.11, -0.5, -1.84]]}, {"site": "O4", "mean": -1.74, "tensor": [[-1.57, -0.4, 0.03], [-0.37, -2.29, 0.18], [0.02, 0.05, -1.34]]}, {"site": "O5", "mean": -1.77, "tensor": [[-1.33, -0.08, 0.23], [-0.05, -1.29, -0.03], [0.05, 0.22, -2.67]]}, {"site": "O6", "mean": -1.89, "tensor": [[-2.41, 0.47, -0.67], [0.5, -1.54, 0.22], [-0.6, 0.17, -1.72]]}]}, "structure": {"cell": {"a": 5.49, "b": 6.261, "c": 7.665, "alpha": 87.75, "beta": 77.62, "gamma": 87.68}, "sites": [["Na", "2i", 0.0892, 0.2467, 0.5949], ["Cu", "1a", 0, 0, 0], ["Cu", "2i", 0.4934, 0.8386, 0.1785], ["Ge", "2i", 0.2447, 0.3964, 0.1823], ["Ge", "2i", 0.3072, 0.7804, 0.6275], ["O", "2i", 0.0632, 0.5964, 0.6802], ["O", "2i", 0.2344, 0.9927, 0.7749], ["O", "2i", 0.2678, 0.171, 0.0517], ["O", "2i", 0.2789, 0.6528, 0.0922], ["O", "2i", 0.298, 0.8826, 0.4159], ["O", "2i", 0.4163, 0.3619, 0.3559]], "relaxed_in": "r²SCAN", "starting_structure": "a measured one from the Crystallography Open Database"}, "ground_state": {"method": "r²SCAN", "program": "dft", "energy_above_hull_meV_per_atom": 32, "magnetic_order": "ferrimagnetic", "kind_of_order_is_decided_in_this_method": false}, "notes_on_the_results": {"notes": ["The remaining notes are on the crystal's structure and ground state.", "The magnetic order is undecided, since the lowest states are too close to rank with confidence.", "The gap depends on the order: in r²SCAN and on the same k-points, another state, with opposed spins and no net moment, has a gap that is 0.14 eV wider.", "Without a U, the gap in r²SCAN of a compound with moments on an open d shell can be several times too narrow."]}, "run_times": {"this_property": ["HSE06 single point (21 atoms, 24 k-points, spin-polarised): 66 s on 16 vCPUs (Intel Xeon).", "HSE06 DFPT permittivity and Born charges with their ground state (21 atoms, 24 k-points, further k-points of its own for the field's response, spin-polarised): 8.3 min on 32 vCPUs (Intel Xeon).", "Together these used 4.7 vCPU-hours."]}}